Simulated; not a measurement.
{"formula": "La3Cu4Sn4", "space_group": "Immm", "property": "relaxed structure and formation energy", "method": {"name": "r²SCAN", "program": "dft", "known_error": "On alloys and other crystals with few anions or none in our tests, it missed measured formation enthalpies by 0.05 eV per atom and volumes by 1.5% on average. Its competing phases and elements may have used any of our builds. Put on one zero, their energies agreed within 0.13 meV per atom in nine of ten, but about one magnetic run in fifty ended in another state."}, "notes": ["A learned potential took the relaxation's first steps, and DFT finished it. No distortion of lower symmetry was looked for, except any that an order of spins or orbitals brings, so the crystal may be unstable against one.", "The values with spin–orbit coupling rest on a further run, with no atom moved. All the others leave it out.", "The hull is built from a list of measured and predicted phases of these elements, in the same method. Most of those were relaxed by a learned potential and then loosely by DFT, which in a few left the potential's cell as it was.", "In our tests the cohesive energies of 22 transition metals missed by 0.4 eV per atom on average, and a compound carries its elements' errors in proportion.", "The states at the Fermi level are averaged over about 0.1 eV.", "A label such as La1 counts that element's sites, in the structure's order.", "The formation energy is relative to double hcp La, fcc Cu and grey Sn.", "Our list of phases has no other structure of this formula, so none was compared.", "r²SCAN puts grey tin, the reference for Sn, about 0.1 eV per atom too far below white tin, the metal (against the real difference in Mehl et al., arXiv:2010.07168). So a metal's formation energy can be about 0.1 eV too high for each Sn atom, as our fit to measured intermetallics also finds, with a wide scatter. That changes its energy above the hull only where elemental Sn is a competing phase."], "values": {"formation_energy_eV_per_atom": -0.585, "energy_above_hull_meV_per_atom": 7, "cohesive_energy_eV_per_atom": 4.26, "band_gap_eV": 0.0, "states_at_fermi_level_per_eV_per_atom": 0.25, "unenhanced_sommerfeld_coefficient_mJ_per_K2_per_mol_of_atoms": 0.59, "density_g_per_cm3": 7.55, "volume_Å3_per_atom": 22.91, "magnetic_order": "none", "formation_energy_with_spin_orbit_eV_per_atom": -0.586, "band_gap_with_spin_orbit_eV": 0.0, "states_at_fermi_level_with_spin_orbit_per_eV_per_atom": 0.25, "dimensions_of_bonding": 3, "is_polar": false, "nearest_neighbours_Å": {"Cu–Cu": 2.52, "Cu–Sn": 2.67, "La–Sn": 3.16}, "neighbours": {"La1": "6 Sn (4 at 3.16 and 2 at 3.31 Å) and 8 Cu at 3.66 Å", "La2": "8 Sn (2 at 3.24, 4 at 3.42 and 2 at 3.75 Å), 6 Cu at 3.29 Å and 3 La (2 at 4.10 and 1 at 4.15 Å)", "Cu": "1 Cu at 2.52 Å, 4 Sn (1 at 2.67, 2 at 2.76 and 1 at 2.91 Å) and 5 La (3 at 3.29 and 2 at 3.66 Å) [2 more Cu at 3.64 Å]", "Sn1": "2 Cu at 2.67 Å, 1 Sn at 2.79 Å and 6 La (2 at 3.16 and 4 at 3.42 Å)", "Sn2": "6 Cu (4 at 2.76 and 2 at 2.91 Å) and 5 La (2 at 3.24, 1 at 3.31 and 2 at 3.75 Å)"}, "lowest_mixture_of_other_formulas": [{"formula": "LaCuSn", "space_group": "P6_3/mmc", "share_of_atoms": 0.545, "formation_energy_eV_per_atom": -0.668, "structure_is_from": "the Materials Project"}, {"formula": "LaCu2Sn2", "space_group": "P4/nmm", "share_of_atoms": 0.455, "formation_energy_eV_per_atom": -0.501, "structure_is_from": "the Materials Project"}], "energy_above_that_mixture_meV_per_atom": 7}, "structure": {"cell": {"a": 4.66, "b": 7.077, "c": 15.28}, "sites": [["La", "2a", 0, 0, 0], ["La", "4j", 0.5, 0, 0.3641], ["Cu", "8l", 0, 0.3218, 0.3351], ["Sn", "4h", 0, 0.1975, 0.5], ["Sn", "4i", 0, 0, 0.2166]], "relaxed_in": "r²SCAN", "before_relaxation": {"source": "a calculated one from the Alexandria database", "space_group": "Immm", "cell": {"a": 4.674, "b": 7.103, "c": 15.341}, "sites": [["La", "2a", 0, 0, 0], ["La", "4j", 0.5, 0, 0.3653], ["Cu", "8l", 0, 0.3199, 0.3344], ["Sn", "4h", 0, 0.1986, 0.5], ["Sn", "4i", 0, 0, 0.2171]]}}, "notes_on_the_results": {"notes": ["The relaxed crystal is itself among the listed phases, one built by analogy with a form of Pr₃Cu₄Sn₄.", "No lower state came from starting with parallel spins."]}, "run_times": {"relaxation_and_ground_state": ["The learned potential PET-MAD, first guess at the structure, which DFT may not use (11 atoms): 10 s on 4 vCPUs (AMD EPYC).", "r²SCAN single point, 4 runs (11 atoms): from 14 s (135 k-points, light settings) to 22 s (135 k-points, spin-polarised, light settings) on 4 vCPUs (AMD EPYC), summing to 75 s.", "r²SCAN single point (11 atoms, 432 k-points): 11 s on 16 vCPUs (AMD EPYC).", "r²SCAN relaxation, 2 runs (11 atoms): 14 s (160 k-points, 5 steps) and 17 s (432 k-points, 4 steps) on 16 vCPUs (AMD EPYC).", "r²SCAN single point with band energies (11 atoms, 200 k-points, bands at 175 k-points): 15 s on 16 vCPUs (AMD EPYC).", "r²SCAN single point with density of states (11 atoms, 80 k-points, 640-point k-mesh for the density of states): 14 s on 16 vCPUs (AMD EPYC).", "r²SCAN+SOC single point with density of states (11 atoms, 80 k-points, 640-point k-mesh for the density of states): 42 s on 16 vCPUs (Intel Xeon).", "Together these used 36 vCPU-minutes."]}}